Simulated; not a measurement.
{"formula": "Nd2MgFeO6", "space_group": "P2_1/c", "property": "refractive index and optical absorption", "method": {"name": "r²SCAN+U by independent particles, moved to HSE06's gap, without excitons, local fields, phonons or spin–orbit coupling", "program": "our DFT code", "known_error": "We have no test on magnets or with 4f electrons held in the core, and in our tests on 54 other crystals with direct gaps over 1.2 eV, it missed the refractive index measured below the gap by 3% on average."}, "notes": ["The onsets share the error of HSE06's gap. In our tests on 44 magnetic insulators of 3d metals, HSE06 missed the measured gap, mostly an edge of absorption, by 0.7 eV on average, and was usually too wide.", "The remaining notes are on the crystal's structure and ground state.", "Nd is calculated as trivalent, with its 4f electrons held in the core, so their moment and levels are left out. Its PAW file is pslibrary's, regenerated with an added f projector that was set by agreement with VASP.", "In our tests on oxides, the gap in r²SCAN with a U missed measured ones by 0.5 eV on average, and was about as often too wide as too narrow.", "r²SCAN+U can choose the wrong magnetic order, or give one to a crystal that really has none."], "caution": "Some of these results are doubtful; see the notes after them.", "values": {"refractive_index_at_long_wavelengths": 2.28, "electronic_permittivity": 5.2, "refractive_index_at_589_nm": 2.72, "refractive_index_at_589_nm_by_polarisation": {"at 27° from b": 2.39, "at 26° from a": 2.71, "nearly perpendicular to the ab plane": 3.04}, "birefringence_at_long_wavelengths": 0.179, "birefringence_at_589_nm": 0.648, "abbe_number": null, "onset_of_direct_absorption_at_1_per_μm_eV": 2.07, "onset_above_band_gap_eV": 0.09, "onset_of_direct_absorption_at_10_per_μm_eV": 2.79, "direct_absorption_at_589_nm_per_μm": 7.8, "efficiency_of_an_ideal_solar_cell_0.5_μm_thick_by_direct_absorption_percent": 13.6}, "structure": {"cell": {"a": 5.434, "b": 5.699, "c": 9.334, "beta": 125.35}, "sites": [["Nd", "4e", 0.2359, 0.0602, 0.7512], ["Mg", "2a", 0, 0, 0], ["Fe", "2d", 0.5, 0, 0.5], ["O", "4e", 0.1766, 0.1922, 0.4585], ["O", "4e", 0.2461, 0.701, 0.4523], ["O", "4e", 0.3467, 0.0199, 0.2631]], "relaxed_in": "r²SCAN+U (U = 2.5 eV on Fe)", "starting_structure": "a calculated one from the Open Quantum Materials Database"}, "ground_state": {"method": "r²SCAN+U", "program": "our DFT code", "energy_above_hull_meV_per_atom": 21, "magnetic_order_without_4f_moments": "antiferromagnetic"}, "notes_on_the_results": {"notes": ["Every transition is moved up by 1.17 eV, which makes the least direct gap 2.07 eV, as in HSE06. The band gap in HSE06 is 1.98 eV, and without phonons nothing is absorbed between the two.", "The transition across r²SCAN+U's least direct gap is weak: its Kane energy 2|p|²/m is 0.01 eV, as a mean over polarisations. No transition at that point up to 3.0 eV higher has a mean Kane energy of 1 eV.", "The polarisations' onsets lie close together: their spread, from where one reaches 1 per μm to where all do, is 0.03 eV.", "Up to 9 eV, the mean ε₂, smoothed by 0.1 eV, has peaks of 1.1 at 2.2 eV, 3.9 at 3.0 eV, 3.2 at 4.4 eV and 4.7 at 5.4 eV.", "Light of 589 nm lies above the direct gap, so the index there is the real part of a complex one, which we haven't tested and which can change fast with the wavelength. The mean index rises by 0.1341 from 656 to 486 nm, for an Abbe number of 12.6, which doesn't count, since the crystal absorbs at or near those wavelengths.", "Sunlight (AM1.5G) offers 15.0 mA/cm² above the band gap of 1.98 eV, of which a film 500 nm thick on a mirror, with no reflection at its front, absorbs 8.8 by direct transitions. With only the radiative loss of a perfect absorber with that gap, a film's efficiency would be 13.6%. That is as uncertain as the absorption near the edge.", "The shift exceeds the gap that it corrects, so the strength of the absorption near the edge is uncertain. Where that absorption is strong, the index is uncertain too, even at long wavelengths. In a magnet one shift for all transitions is crude, and those within an ion's own shell, which colour many such crystals, are missing. The 4f electrons of Nd are held in the core, so every transition from or to them is missing, and the real crystal can absorb light below these onsets."]}, "run_times": {"this_property": ["Our DFT code, HSE06 single point with band energies, 2 runs (40 atoms, 16 k-points, bands at 3 k-points, spin-polarised): 11 to 23 min each on 32 vCPUs (Intel Xeon).", "Our DFT code, PBEsol+U single point, 2 runs (40 atoms, 8 k-points, spin-polarised): 39 to 40 s each on 4 vCPUs (Intel Xeon).", "Our DFT code, PBEsol+U search for the lowest filling of the orbitals (40 atoms, 8 k-points, spin-polarised, light settings): 32 s on 4 vCPUs (Intel Xeon).", "Our DFT code, r²SCAN+U single point with independent-particle optics (40 atoms, 96 k-points, 335 bands, k·p interpolation between the k-points, spin-polarised): 5.7 min on 16 vCPUs (Intel Xeon).", "Our DFT code, r²SCAN+U single point with independent-particle optics (40 atoms, 96 k-points, 1 k-point for the optics, 110 empty bands, spin-polarised): 2.4 min on 16 vCPUs (Intel Xeon).", "Together these used 20 vCPU-hours."]}}